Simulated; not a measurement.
{"formula": "GaAl3N4", "space_group": "Cm", "property": "point defect", "of": {"defect": "N on Ga's site"}, "method": {"name": "DD-RSH-CAM supercell at one k-point, with the atoms held where r²SCAN left them after a search in PBEsol, and corrected for its size", "program": "VASP 6.6.1, with our DFT code for the band gap and the permittivities, and pydefect 0.10.1 for the correction", "known_error": "This sort of defect wasn't checked systematically, but donors' levels deeper than 0.1 eV were 0.4 eV from measured ones on average, and anion vacancies' 0.2 eV."}, "notes": ["Charges from +2 to −4 were calculated, in a supercell of 64 atoms whose images lie 9.7 Å apart. There, at one mean-value k-point, away from Γ, VASP relaxed 24 defect structures with PBEsol, and then, with r²SCAN, the best at each charge that the defect held. A relaxation stops, often at its first step in the second functional, once it is predicted to gain under 4 meV more in the first or 8 meV in the second, and that gain is counted. One that runs out of steps may have up to 50 meV left. The size correction (after Kumagai and Oba) uses a static permittivity of 8.1 to 9.4 by axis.", "Only the nearest neighbours are listed, so longer bonds may be left out.", "The remaining notes are on the crystal's structure and ground state.", "The gap in r²SCAN is typically 20 to 30% too narrow, by our tests."], "caution": "Some of these results are doubtful; see the notes after them.", "structure": {"cell": {"a": 11.437, "b": 3.125, "c": 5.41, "beta": 118.23}, "sites": [["Ga", "2a", 0, 0, 0], ["Al", "2a", 0.2479, 0, 0.5825], ["Al", "2a", 0.4992, 0, 0.4999], ["Al", "2a", 0.7503, 0, 0.0836], ["N", "2a", 0.1937, 0, 0.1936], ["N", "2a", 0.4357, 0, 0.7633], ["N", "2a", 0.6886, 0, 0.6899], ["N", "2a", 0.9389, 0, 0.2791]], "relaxed_in": "r²SCAN", "starting_structure": "an ordered model of a disordered alloy, made by putting other elements into a structure from the Materials Project or the Crystallography Open Database and relaxing it with the learned potential PET-OMat"}, "values": {"host_band_gap_eV": 5.65, "stable_charges": [2, 1, 0, -1, -2, -3], "transition_levels": [{"charges": "+2/+1", "above_valence_band_eV": 1.62, "below_conduction_band_eV": 4.03}, {"charges": "+1/0", "above_valence_band_eV": 2.75, "below_conduction_band_eV": 2.9}, {"charges": "0/-1", "above_valence_band_eV": 3.03, "below_conduction_band_eV": 2.62}, {"charges": "-1/-2", "above_valence_band_eV": 4.31, "below_conduction_band_eV": 1.34}, {"charges": "-2/-3", "above_valence_band_eV": 4.38, "below_conduction_band_eV": 1.27}]}, "ground_state": {"method": "r²SCAN", "program": "our DFT code", "energy_above_hull_meV_per_atom": 5, "magnetic_order": "none"}, "notes_on_the_results": {"notes": ["VASP then ran DD-RSH-CAM on seven of the defect's structures and on the perfect cell, with the atoms held. Those are the states that were stable in r²SCAN or might become so, and the hybrid hasn't tested any other charge. The valence-band top is the perfect cell's highest level, moved by r²SCAN's step from its k-point to the true top, and the gap of 5.7 eV is DD-RSH-CAM's by our DFT code. DD-RSH-CAM's share of exact exchange falls from 100% at short range to 22% at long range, which is the inverse of the crystal's electronic permittivity, and is half way between at 0.3 Å.", "As the Fermi level rises through the gap, the defect's charge goes from +2 to +1, then 0, then −1, then −2, then −3. (+2/+1) lies 1.62 eV above the valence-band top and 4.03 eV below the conduction-band bottom. (+1/0) lies 2.75 eV above the valence-band top and 2.90 eV below the conduction-band bottom. (0/−1) lies 3.03 eV above the valence-band top and 2.62 eV below the conduction-band bottom. (−1/−2) lies 4.31 eV above the valence-band top and 1.34 eV below the conduction-band bottom. (−2/−3) lies 4.38 eV above the valence-band top and 1.27 eV below the conduction-band bottom.", "Counting from the valence-band top, the study from r²SCAN's energies, in HSE06's gap of 4.9 eV, has (+2/+1) at 1.05 eV; (+1/0) at 2.29 eV; (0/−1) at 2.58 eV; (−1/−2) at 3.59 eV; (−2/−3) at 4.00 eV. That puts (+2/+1) 3.84 eV, (+1/0) 2.60 eV, (0/−1) 2.31 eV, (−1/−2) 1.30 eV and (−2/−3) 0.89 eV below HSE06's conduction-band bottom.", "At a charge of +2, it has 4 N at 1.53 to 1.58 Å, where Ga had 4 N at 1.94 Å. At a charge of +1, with one unpaired electron and 59% of the atoms' spin on one N, it has 3 N at 1.47 to 1.50 Å, where Ga had 4 N at 1.94 Å, and lies 0.4 Å off the site. At a charge of 0, it has 3 N at 1.54 to 1.58 Å, where Ga had 4 N at 1.94 Å. At a charge of −1, with one unpaired electron and 79% of the atoms' spin on one N, it has 2 N at 1.48 Å, where Ga had 4 N at 1.94 Å, and lies 0.6 Å off the site. At a charge of −2, it has 1 N at 1.29 Å, where Ga had 4 N at 1.94 Å, and lies 1.7 Å off the site.", "At a charge of −2, DD-RSH-CAM leaves a force of 2.6 eV/Å, net of any in the perfect cell, on an atom, so that state might gain up to some tenths of an eV by relaxing.", "The charge −2 is stable by only 0.04 eV, which is within this method's error, so it may not be stable at all.", "Another form of this crystal is 3 meV per atom lower, so this one may be unstable to a distortion that this supercell can't hold."]}, "run_times": {"this_property": ["Our DFT code, r²SCAN DFPT permittivity and Born charges with their ground state (8 atoms, 120 k-points, further k-points of its own for the field's response): 10 s on 4 vCPUs (AMD EPYC 9R45).", "Our DFT code, RPA@r²SCAN dielectric matrix at one q-point with its ground state (8 atoms, 9 k-points, 765 empty bands, 150 eV screening cutoff): 15 s on 4 vCPUs (Intel Xeon).", "Our DFT code, DD-RSH-CAM single point (8 atoms, 72 k-points): 17 s on 16 vCPUs (AMD EPYC).", "Our DFT code, r²SCAN single point (8 atoms, 120 k-points): 4 s on 4 vCPUs (Intel Xeon 6975P-C).", "Our DFT code, HSE06 single point (8 atoms, 72 k-points): 10 s on 16 vCPUs (AMD EPYC).", "Our DFT code, r²SCAN single point with band energies (8 atoms, 243 k-points, bands at 4 k-points): 7 s on 4 vCPUs (AMD EPYC 9R45).", "Our DFT code, r²SCAN DFPT Γ-point phonons, permittivity and Born charges with their ground state (8 atoms, 120 k-points, further k-points of its own for the field's response): 43 s on 4 vCPUs (Intel Xeon Platinum 8488C).", "pydefect, finite-size charge corrections, 31 runs: 2 to 4 s each on 4 vCPUs, summing to 68 s.", "Its runs, timed or not, include those on the perfect crystal, and the semilocal search for the defect's structures."]}}